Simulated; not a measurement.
{"formula": "Fe3Pt5", "space_group": "Ibam", "property": "plasma frequency and Fermi velocity", "method": {"name": "r²SCAN", "program": "The DFT code and BoltzTraP2 26.3.1", "known_error": "In our tests on 28 metals, its plasma frequencies missed the measured ones by 13% in the median and were mostly too high, most of all in the magnets Fe and FeSn, at 1.7 and 2.6 times the measured."}, "notes": ["BoltzTraP2 interpolated the bands from 7519 irreducible k-points. The sums over the Fermi surface are at 300 K, without spin–orbit coupling. The plasma frequency is Drude's, unscreened. All electrons are taken to have one mean free path λ, which isn't calculated. Correlations that make electrons heavier are left out.", "These are the figures of the magnetic order that is given, and can change much with that order.", "The remaining notes are on the crystal's structure and ground state.", "r²SCAN puts the magnetic metals Cr, Fe and Co too low in energy beside many of their compounds, so one that has been made can seem unstable, most of all where that element is among its competing phases.", "r²SCAN can give a metal moments that are too large, or that the real one lacks, and can choose the wrong order."], "caution": "The crystal's structure or ground state is in some doubt; see the notes after the results.", "values": {"plasma_frequency_eV": 3.94, "rms_fermi_velocity_1e5_m_per_s": 4.01, "resistivity_times_mean_free_path_1e-16_ohm_m2": 16.6, "lowest_plasma_frequency_eV": 3.8, "highest_plasma_frequency_eV": 4.01, "resistivity_times_mean_free_path_along_best_axis_1e-16_ohm_m2": 14.0, "resistivity_times_mean_free_path_along_worst_axis_1e-16_ohm_m2": 18.8, "spin_polarisation_of_current_percent": 62}, "structure": {"cell": {"a": 5.435, "b": 10.846, "c": 7.816}, "sites": [["Fe", "4a", 0, 0, 0.25], ["Fe", "8j", 0.2296, 0.3645, 0], ["Pt", "4b", 0.5, 0, 0.25], ["Pt", "8g", 0, 0.2449, 0.25], ["Pt", "8j", 0.2263, 0.1112, 0]], "relaxed_in": "r²SCAN", "starting_structure": "a calculated one, made by putting other elements into a structure from the Materials Project or the Crystallography Open Database and relaxing it with the learned potential PET-OMat"}, "ground_state": {"method": "r²SCAN", "program": "dft", "energy_above_hull_meV_per_atom": 14, "magnetic_order": "ferromagnetic"}, "notes_on_the_results": {"notes": ["The plasma frequency is 4.01 eV along b, 4.01 along c and 3.80 along a, with a root mean square of 3.94.", "The resistivity times λ is 14.0 × 10⁻¹⁶ Ω m² along c, 17.7 along a and 18.8 along b, with a harmonic mean of 16.6.", "The mean plasma frequency is 3.54 eV for the majority spin and 1.72 eV for the minority spin, which add in squares. In these sums the two spins have 0.15 and 0.38 states per eV and atom, with root-mean-square velocities of 6.76 and 2.07 × 10⁵ m/s. With one relaxation time, the current's spin polarisation is 62%, in favour of the majority spin.", "The remaining notes are on the crystal's structure and ground state.", "Another structure of this formula, one from Alexandria in space group Cmmm, lies 13 meV per atom below the crystal."]}, "run_times": {"this_property": ["r²SCAN single point with band energies, 61 runs (16 atoms, 540 k-points, spin-polarised): from 52 s (bands at 54 k-points) to 1.8 min (bands at 242 k-points) on 16 vCPUs, summing to 74 min.", "BoltzTraP2, band interpolation and Boltzmann transport, 5 runs (16 atoms): from 8 s (18 bands, 54 irreducible k-points) to 61 s (19 bands, 2,547 irreducible k-points) on 4 vCPUs (AMD EPYC), summing to 2.1 min.", "BoltzTraP2, band interpolation and Boltzmann transport (16 atoms, 19 bands, 7,519 irreducible k-points): 3.5 min on 32 vCPUs (AMD EPYC).", "Together these used 22 vCPU-hours."]}}